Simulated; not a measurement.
{"formula": "RuB2", "space_group": "Pmmn", "property": "dilute substitutional solute", "of": {"solute": "Si"}, "method": {"name": "r²SCAN supercell, relaxed in a fixed cell and corrected for its strain", "program": "dft", "known_error": "In pure non-magnetic metals, plain r²SCAN missed 22 measured heats of solution by 0.13 eV on average and up to 0.5, 32 changes of volume by 0.6 Å³ and up to 3.8, with transition metals' the worst, and 18 bindings with a vacancy by 0.07 eV and up to 0.2, and all three heats at saturation were 0.3 to 0.7 eV too high; no compound was checked."}, "notes": ["One atom of Si took the place of one of B or Ru in a supercell of 72 atoms that repeats every 9.3 Å, and the atoms were relaxed in the fixed cell. Each of two unlike sites was calculated."], "caution": "The crystal's structure or ground state is in some doubt; see the notes after the results.", "structure": {"origin_choice": 2, "cell": {"a": 2.868, "b": 4.642, "c": 4.039}, "sites": [["Ru", "2a", 0.25, 0.25, 0.1534], ["B", "4e", 0.25, 0.0541, 0.6375]], "relaxed_in": "r²SCAN", "starting_structure": "a measured one from the Crystallography Open Database"}, "values": {"replaces": "B", "heat_of_solution_from_its_element_eV": 1.55, "chemical_potential_of_the_replaced_atom_for_that_heat_from_its_element_eV": -0.09, "heat_of_solution_at_saturation_eV": 2.06, "change_of_volume_Å3_per_solute_atom": 8.0}, "ground_state": {"method": "r²SCAN", "program": "dft", "energy_above_hull_meV_per_atom": 0, "magnetic_order": "none"}, "notes_on_the_results": {"notes": ["Its heat of solution on B is 1.55 eV, counted from Si (space group Fd-3m). That is for the growth of the host that favours the solute most, with a chemical potential, counted from the element at 0 K, of −0.09 eV for B, in equilibrium with solid Ru₂B₃ from the Materials Project. The heat would be 2.09 eV on Ru, in the growth that favours each. So those differences needn't be site preferences. The Si prefers the site of B to that of Ru by 0.71 eV where the host is grown poorest in B, and the site of B to that of Ru by 0.45 eV where it is poorest in Ru. At saturation the heat on B is 2.06 eV, with chemical potentials, counted from the elements at 0 K, of −0.42 eV for Si and 0.00 eV for B, in equilibrium with elemental B and solid Ru₂SiB₂ from Alexandria. That heat depends on how stable solid Ru₂SiB₂ really is, for which only a predicted structure was used. The higher the heat at saturation, the less dissolves.", "With the Si on B, relaxing moves the nearest atoms: 3 B by 0.14 Å outwards; 1 Ru by 0.04 Å outwards. The Si ends 0.07 Å off the site, and as nearest neighbours has 3 B at 2.00 to 2.06 Å and 4 Ru at 2.27 to 2.32 Å. By the cell's stress and the host's bulk modulus, each atom of Si would swell the crystal by 8.0 Å³, or 90% of a mean atom's volume. For the fixed cell's strain, 0.06 eV has been taken off its energy there. For a large misfit, larger cells changed the heats by up to 0.2 eV in our three tests, and may change them by more. This state has no moments, and no run started with one on the solute.", "On Ru the Si would change the volume by −2.0 Å³, and has 8 B at 2.09 to 2.19 Å.", "No site between the atoms was calculated. Each cell was relaxed again after the Si had been pushed 0.3 Å off its place, so that no symmetry could hold it. That gained no more than 0.02 eV. A lower form may still have been missed. Zero-point motion and the entropy of vibrations are left out.", "The remaining notes are on the crystal's structure and ground state.", "Learned potentials relaxed some other structures of this formula and put them higher, and DFT didn't calculate them, so one may still be lower."]}, "run_times": {"this_property": ["Choice of a supercell: 3 s on 16 vCPUs (Intel Xeon).", "r²SCAN single point, 3 runs (6 atoms, 2,880 k-points): 16 to 18 s each on 4 vCPUs (AMD EPYC), summing to 51 s.", "r²SCAN single point, 4 runs (72 atoms): from 45 s (3×3×3 k-mesh, spin-polarised) to 2.2 min (240 k-points) on 16 vCPUs (AMD EPYC), summing to 5.3 min.", "r²SCAN relaxation in a fixed cell, 6 runs (72 atoms, 3×3×3 k-mesh): from 23 s (4 steps) to 54 s (6 steps) on 16 vCPUs (AMD EPYC), summing to 3.8 min.", "Together these used 2.5 vCPU-hours.", "Its runs, timed or not, include those on the perfect crystal, but not any shared ones behind its elements' energies and its competing phases."]}}